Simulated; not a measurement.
{"formula": "Hg2CdTe3", "space_group": "Cc", "property": "phonon spectrum", "method": {"name": "harmonic phonons by finite displacements in r²SCAN+rVV10", "program": "The DFT code for the forces and phonopy 4.13 for the dynamical matrices, with our own scripts for the force constants, their interpolation and the sums", "known_error": "In our tests on crystals that r²SCAN makes metals without moments, the entropy at 298 K was typically 2% from the measured one and at worst 13% too low (13 crystals), the highest optical frequency at Γ, without any longitudinal shift, typically 4% and at worst 14% (14), and the zone's boundary wasn't tested. Those tests had phonopy's usual interpolation, and not this one, which hasn't been tested against measurement. It's least sure for the softest sound waves, which it can make too stiff or too soft, and so for the displacements, above all in layers, chains or molecules."}, "notes": ["The force constants are from frozen waves at 6 distinct wavevectors, on a superlattice that is at least 15 Å across. The softest waves were calculated again with more k-points.", "The electrons are smeared by 0.15 eV, which weakens any anomaly that comes from the Fermi surface.", "The sums over the modes are given whether or not the crystal survives to each temperature, and leave out anharmonicity, thermal expansion and the electrons' part.", "The k-points can move a metal's low modes far: in our tests a denser mesh raised one by half in one metal, and made a large imaginary one real in another.", "An instability that the Fermi surface causes between the calculated wavevectors could be missed, as could a weak one to a uniform strain.", "The Debye temperature is that of a Debye spectrum with the same mean frequency, and can lie far from the usual one, which rests on the sound waves.", "Wavevectors q are in the reciprocal axes of the conventional cell. After ≡ comes the shortest equivalent one.", "The values leave out spin–orbit coupling."], "caution": "Some of these results are doubtful; see the notes after them.", "structure": {"cell": {"a": 7.987, "b": 13.836, "c": 7.992, "beta": 109.48}, "sites": [["Hg", "4a", 0, 0.0832, 0], ["Hg", "4a", 0.0005, 0.25, 0.5005], ["Cd", "4a", -0.0003, 0.4166, 0.9997], ["Te", "4a", 0.3745, 0.4165, 0.1249], ["Te", "4a", 0.3755, 0.0829, 0.1256], ["Te", "4a", 0.3757, 0.2498, 0.6253]], "relaxed_in": "r²SCAN+rVV10", "starting_structure": "a calculated one from the Alexandria database"}, "values": {"has_imaginary_modes": false, "highest_frequency_cm-1": 153, "optical_frequencies_at_gamma_cm-1": [17, 18, 20, 23, 25, 28, 31, 32, 35, 38, 84, 88, 88, 91, 96, 115, 116, 118, 123, 124, 125, 126, 129, 130, 131, 134, 137, 144, 145, 150, 150, 152, 152], "frequencies_at_zone_boundary_cm-1": {"q = (1/2, 1/2, 1/2)": [15, 16, 18, 18, 21, 22, 25, 27, 29, 32, 34, 34, 68, 72, 80, 84, 90, 101, 121, 122, 124, 125, 126, 128, 129, 130, 132, 133, 135, 138, 142, 144, 148, 149, 151, 151], "q = (1, 0, 0) ≡ (0, 1, 0)": [15, 16, 18, 19, 20, 21, 23, 25, 31, 32, 35, 37, 60, 63, 86, 90, 90, 102, 118, 120, 122, 124, 124, 126, 130, 131, 131, 133, 135, 137, 143, 145, 149, 150, 151, 152], "q = (0, 0, 1/2)": [18, 18, 18, 18, 20, 20, 28, 28, 32, 32, 36, 36, 63, 63, 88, 88, 92, 92, 120, 120, 122, 122, 126, 126, 128, 128, 131, 131, 134, 134, 148, 148, 150, 150, 153, 153], "q = (1/2, 1/2, 0)": [20, 20, 21, 21, 22, 25, 27, 30, 30, 33, 37, 39, 60, 68, 84, 86, 89, 94, 118, 123, 124, 125, 125, 127, 128, 129, 131, 134, 135, 138, 145, 148, 149, 149, 152, 152], "q = (1, 0, 1/2) ≡ (0, 1, 1/2)": [20, 20, 21, 21, 24, 24, 28, 28, 32, 32, 37, 37, 73, 73, 81, 81, 88, 88, 124, 124, 126, 126, 126, 126, 128, 128, 133, 133, 137, 137, 145, 145, 148, 148, 152, 152]}, "dispersion_cm-1": {"(ζ, 0, 0)": {"ζ = 0": [0, 0, 0, 17, 18, 20, 23, 25, 28, 31, 32, 35, 38, 84, 88, 88, 91, 96, 115, 116, 118, 123, 124, 125, 126, 129, 130, 131, 134, 137, 144, 145, 150, 150, 152, 152], "ζ = 1/2*": [17, 20, 21, 22, 24, 24, 26, 27, 31, 33, 37, 38, 59, 76, 77, 86, 91, 94, 119, 122, 124, 125, 126, 127, 129, 130, 132, 133, 136, 137, 145, 146, 149, 149, 152, 152], "ζ = 1": [15, 16, 18, 19, 20, 21, 23, 25, 31, 32, 35, 37, 60, 63, 86, 90, 90, 102, 118, 120, 122, 124, 124, 126, 130, 131, 131, 133, 135, 137, 143, 145, 149, 150, 151, 152]}, "(0, ζ, 0)": {"ζ = 0": [0, 0, 0, 17, 18, 20, 23, 25, 28, 31, 32, 35, 38, 84, 88, 88, 91, 96, 115, 116, 118, 123, 124, 125, 126, 129, 130, 131, 134, 137, 144, 145, 150, 150, 152, 152], "ζ = 1/2*": [12, 17, 18, 19, 20, 23, 24, 26, 28, 31, 32, 36, 38, 79, 85, 88, 93, 100, 117, 120, 122, 122, 125, 125, 127, 128, 130, 134, 136, 140, 142, 145, 148, 149, 151, 152], "ζ = 1": [15, 16, 18, 19, 20, 21, 23, 25, 31, 32, 35, 37, 60, 63, 86, 90, 90, 102, 118, 120, 122, 124, 124, 126, 130, 131, 131, 133, 135, 137, 143, 145, 149, 150, 151, 152]}, "(0, 0, ζ)": {"ζ = 0": [0, 0, 0, 17, 18, 20, 23, 25, 28, 31, 32, 35, 38, 84, 88, 88, 91, 96, 115, 116, 118, 123, 124, 125, 126, 129, 130, 131, 134, 137, 144, 145, 150, 150, 152, 152], "ζ = 1/4*": [11, 12, 18, 19, 21, 21, 26, 26, 33, 33, 34, 35, 37, 80, 88, 88, 92, 94, 119, 119, 122, 123, 123, 126, 126, 128, 129, 131, 133, 137, 145, 148, 150, 150, 151, 152], "ζ = 1/2": [18, 18, 18, 18, 20, 20, 28, 28, 32, 32, 36, 36, 63, 63, 88, 88, 92, 92, 120, 120, 122, 122, 126, 126, 128, 128, 131, 131, 134, 134, 148, 148, 150, 150, 153, 153]}}, "density_of_states": {"bin_width_cm-1": 10, "percent_of_modes": [0, 7, 17, 10, 0, 1, 1, 3, 6, 4, 0, 2, 20, 11, 11, 5]}, "mean_frequency_cm-1": 89, "mean_frequency_by_element_cm-1": {"Hg": 58, "Cd": 94, "Te": 109}, "debye_temperature_of_the_mean_frequency_K": 171, "widest_gap_cm-1": 13, "branch_groups": [{"branches": 18, "range_cm-1": [0, 102], "kinetic_energy_percent": {"Hg": 54, "Te": 27, "Cd": 19}}, {"branches": 18, "range_cm-1": [115, 153], "kinetic_energy_percent": {"Te": 73, "Cd": 15, "Hg": 13}}], "zero_point_energy_meV_per_atom": 16.6, "vibrational_free_energy_meV_per_atom": {"50 K": 13, "100 K": 2, "200 K": -34, "298 K": -83, "600 K": -277, "1000 K": -593}, "vibrational_entropy_J_per_K_mol_atoms": {"50 K": 14.2, "100 K": 26.9, "200 K": 42.6, "298 K": 52.3, "600 K": 69.5, "1000 K": 82.2}, "isochoric_heat_capacity_J_per_K_mol_atoms": {"50 K": 14.7, "100 K": 21.1, "200 K": 23.9, "298 K": 24.4, "600 K": 24.8, "1000 K": 24.9}, "isochoric_specific_heat_at_298_K_J_per_g_K": 0.164, "mean_on_site_force_constant_N_per_m": {"Hg": 61, "Cd": 75, "Te": 103}, "rms_displacement_along_one_axis_at_298_K_Å": {"Hg": 0.207, "Cd": 0.17, "Te": 0.153}, "rms_displacement_along_one_axis_at_0_K_Å": {"Hg": 0.05, "Cd": 0.05, "Te": 0.044}, "rms_displacement_by_axis_at_298_K_Å": {"Hg": {"a": 0.206, "b": 0.206, "c": 0.208}, "Cd": {"a": 0.171, "b": 0.168, "c": 0.171}, "Te": {"a": 0.153, "b": 0.151, "c": 0.154}}}, "ground_state": {"method": "r²SCAN+rVV10", "program": "dft", "energy_above_hull_meV_per_atom": 4, "magnetic_order": "none"}, "notes_on_the_results": {"notes": ["For the interpolation, each force constant is shared among its pair's periodic images, with weights that fall as the seventh power of their distance, and the shares are then adjusted to meet Born and Huang's conditions of rotational invariance and zero stress. That leaves the modes at the superlattice's own wavevectors as they were calculated.", "The zone's boundary is listed only where a wave doubles the cell. The softest mode there has 74% of its kinetic energy on Hg and 23% on Te. Hg moves furthest.", "It's calculated as a metal, without LO–TO splitting, so if the real crystal has a gap, the top of each band of modes may be too low.", "The dispersion's lines are in the reciprocal axes of the conventional cell, and run from Γ up to the wave that doubles the primitive cell. A point with * is interpolated, which is least sure for the lowest branches, and can make a real mode imaginary, or an imaginary one real.", "The remaining notes are on the crystal's structure and ground state.", "In r²SCAN+rVV10, a gap as narrow as this crystal's is often half the real one, or less."]}, "run_times": {"this_property": ["r²SCAN+rVV10 single point, 272 runs: from 29 s (12 atoms, 192 k-points) to 3.5 min (24 atoms, 144 k-points) on 16 vCPUs (AMD EPYC), summing to 7.4 h.", "phonopy, phonon spectrum and thermal properties from given force constants (12 atoms): 1 s on 4 vCPUs (AMD EPYC).", "phonopy, phonon spectrum and thermal properties from given force constants (12 atoms): 1 s on 1 vCPU (Intel Xeon).", "phonopy, phonon density of states from given force constants (12 atoms): 1 s on 1 vCPU (Intel Xeon).", "phonopy, phonon dispersion from given force constants (12 atoms): 1 s on 1 vCPU (Intel Xeon).", "Together these used 118 vCPU-hours."]}}